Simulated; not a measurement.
{"formula": "TiV15O24", "space_group": "P1", "property": "orbital make-up of the electronic states", "method": {"name": "r²SCAN+U (U = 1.4 eV on Ti and 1 eV on V), with Löwdin's projections of the states", "program": "our DFT code", "known_error": "In our tests on eleven compounds of Cr to Ni, VASP's U, which acts on other orbitals than our DFT code's, gave the d states 1 to 9 points more of the valence edge, in one made the lowest empty state another band's, and moved the d states' centre up by up to 0.4 eV and the anion's p down by up to 0.6 in the five where those were compared, while another choice of orbitals often changes a share by 10 to 60% of itself."}, "notes": ["Our DFT code projects the states on free atoms' orbitals, made orthogonal by Löwdin's method, and our own script averages over energy, so counts and shares are approximate.", "A shell's centre is the mean energy of the middle 80% of its filled states, over all its element's atoms, and its marks are the means around their 10% and 90% points. Its count includes its share of the bonds, so a formally empty shell has one too.", "What a shell has below the lowest energy that is counted, as in the 2s bands of N, O and F, is left out, so its count can be short.", "Energies are from the valence-band top, and states are counted down to −12 eV. A shell may have gaps between its marks, so its centre is a mean and needn't be a level. Weight in a distant band can pull a mark far out, and the centre too.", "The U lowers the filled states of the shell that it acts on and raises the empty ones, so these figures depend on its size.", "The shares of the highest filled and the lowest empty state are means over any states that are degenerate with them. Those within 0.3 eV can differ, since a flatter band nearby can outweigh that state.", "The rest of the states lies in shells that aren't named, such as most elements' outer s, or in no orbital, as between the atoms. Most metals' empty p shells aren't projected on, so their neighbours' counts and shares take in part of that weight.", "The remaining notes are on the crystal's structure and ground state.", "In our tests on oxides, the gap in r²SCAN with a U missed measured ones by 0.5 eV on average, and was about as often too wide as too narrow.", "r²SCAN+U can choose the wrong magnetic order, or give one to a crystal that really has none."], "caution": "The crystal's structure or ground state is in some doubt; see the notes after the results.", "values": {"filled_shells": {"Ti 3d": {"electrons_per_atom": 1.9, "centre_eV": -5.85, "lower_mark_eV": -7.3, "upper_mark_eV": -2.1}, "V 3d": {"electrons_per_atom": 3.1, "centre_eV": -2.97, "lower_mark_eV": -6.7, "upper_mark_eV": -0.7}, "O 2p": {"electrons_per_atom": 5.0, "centre_eV": -5.25, "lower_mark_eV": -7.1, "upper_mark_eV": -3.4}}, "shares_within_0.3_eV_of_the_valence_band_top_percent": {"V 3d": 80, "O 2p": 17, "Ti 3d": 2, "the rest": 2}, "shares_within_0.3_eV_of_the_conduction_band_bottom_percent": {"V 3d": 82, "O 2p": 13, "Ti 3d": 4, "the rest": 2}, "shares_of_the_highest_filled_state_percent": {"V 3d": 78, "O 2p": 18, "Ti 3d": 2, "the rest": 2}, "shares_of_the_lowest_empty_state_percent": {"V 3d": 79, "O 2p": 14, "Ti 3d": 5, "the rest": 2}, "other_spins_edge_below_the_valence_band_top_eV": 0.55, "other_spins_edge_above_the_conduction_band_bottom_eV": 0.28, "top_and_bottom_have_opposite_spins": true}, "structure": {"cell": {"a": 5.462, "b": 8.994, "c": 8.998, "alpha": 68, "beta": 84.25, "gamma": 84.41}, "sites": [["Ti", "1a", 0.0021, 0.0034, 0.0002], ["V", "1a", 0.0042, 0.5036, 0.504], ["V", "1a", 0.0092, 0.2542, 0.2535], ["V", "1a", 0.0162, 0.7558, 0.7542], ["V", "1a", 0.407, 0.1078, 0.1012], ["V", "1a", 0.4026, 0.8511, 0.8496], ["V", "1a", 0.404, 0.3541, 0.353], ["V", "1a", 0.4023, 0.5995, 0.6045], ["V", "1a", 0.5065, 0.2521, 0.7523], ["V", "1a", 0.507, 0.5069, 0.0026], ["V", "1a", 0.5068, 0.7543, 0.255], ["V", "1a", 0.512, 0.0033, 0.5035], ["V", "1a", 0.901, 0.6018, 0.1043], ["V", "1a", 0.9066, 0.0989, 0.6008], ["V", "1a", 0.9059, 0.3557, 0.853], ["V", "1a", 0.9066, 0.8521, 0.3556], ["O", "1a", 0.047, 0.8076, 0.9624], ["O", "1a", 0.0537, 0.2032, 0.0574], ["O", "1a", 0.0531, 0.3, 0.4545], ["O", "1a", 0.0583, 0.7037, 0.5556], ["O", "1a", 0.1964, 0.393, 0.7085], ["O", "1a", 0.207, 0.4614, 0.1461], ["O", "1a", 0.2092, 0.9605, 0.6453], ["O", "1a", 0.2081, 0.9, 0.2064], ["O", "1a", 0.3534, 0.0549, 0.9033], ["O", "1a", 0.3563, 0.5489, 0.4038], ["O", "1a", 0.3658, 0.6453, 0.8035], ["O", "1a", 0.3615, 0.1525, 0.3033], ["O", "1a", 0.5513, 0.3024, 0.954], ["O", "1a", 0.5573, 0.2082, 0.5556], ["O", "1a", 0.5588, 0.8022, 0.4526], ["O", "1a", 0.5551, 0.7071, 0.0583], ["O", "1a", 0.7065, 0.3978, 0.2076], ["O", "1a", 0.7025, 0.455, 0.6485], ["O", "1a", 0.7085, 0.9009, 0.7054], ["O", "1a", 0.7138, 0.9615, 0.1436], ["O", "1a", 0.859, 0.6497, 0.3062], ["O", "1a", 0.8597, 0.0501, 0.3983], ["O", "1a", 0.8559, 0.5502, 0.9027], ["O", "1a", 0.8635, 0.145, 0.812]], "relaxed_in": "r²SCAN+U (U = 1.4 eV on Ti and 1 eV on V)", "starting_structure": "a calculated one from the Materials Project"}, "ground_state": {"method": "r²SCAN+U", "program": "our DFT code", "energy_above_hull_meV_per_atom": 5, "magnetic_order": "ferrimagnetic", "kind_of_order_is_decided_in_this_method": false}, "notes_on_the_results": {"notes": ["The remaining notes are on the crystal's structure and ground state.", "The magnetic order is undecided, since the runs disagree on how the lowest states rank.", "Against the structure on which the magnetic orders were first compared, the lowest one's relaxation shifts atoms by up to 0.07 Å.", "The electrons with a U may settle in several states, and this is the lowest that a search found in this cell."]}, "run_times": {"this_property": ["Our DFT code, r²SCAN+U single point with density of states (40 atoms, 96 k-points, 490-point k-mesh for the density of states, spin-polarised): 14 min on 16 vCPUs (AMD EPYC)."]}}